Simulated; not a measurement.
{"formula": "KOH", "space_group": "P2_1/c", "property": "relaxed structure and ground state", "method": {"name": "PBEsol", "program": "VASP 6.6.1", "in_general": "The crystal is relaxed with density functional theory in VASP, a plane-wave PAW code, using PBEsol, a GGA functional, with spin. DFT starts from a learned potential's guess (PET-MAD or PET-OMat) where that lies near the starting structure, and from the starting structure too where the guess goes far. A few collinear magnetic orders are tried wherever a moment survives, and the relaxation keeps the starting symmetry unless such an order lowers it. All this is at 0 K, for perfectly ordered crystals, without zero-point energy, spin–orbit coupling, a Hubbard U or long-range dispersion forces. VASP gives the energies, forces and stresses, and our own optimiser moves the atoms and the cell, with the stress corrected for the finite cutoff.", "caveats": ["When hot, KOH is cubic, with its OH ions oriented at random. This is an ordered monoclinic form."]}, "structure": {"cell": {"a": 5.478, "b": 3.94, "c": 7.844, "beta": 111.08}, "sites": [["K", "4e", 0.2212, 0.2489, 0.4304], ["O", "4e", 0.3004, 0.7274, 0.2007], ["H", "4e", 0.4419, 0.5988, 0.7353]], "relaxed_in": "PBEsol", "starting_structure": "a measured one, of the deuterated compound, from the Crystallography Open Database", "before_relaxation": {"space_group": "P2_1/c", "cell": {"a": 5.903, "b": 3.942, "c": 7.922, "beta": 113.95}, "sites": [["K", "4e", 0.205, 0.243, 0.441], ["O", "4e", 0.266, 0.736, 0.211], ["H", "4e", 0.431, 0.639, 0.737]]}}, "values": {"volume_Å3_per_atom": 13.16, "density_g_per_cm3": 2.36, "formation_energy_eV_per_atom": -1.392, "band_gap_eV": 3.89, "least_direct_gap_eV": 3.91, "magnetic_order": "none"}, "measured": ["Measured at an unlisted temperature: a = 5.903 Å, b = 3.942 Å, c = 7.922 Å and β = 113.95° (Mach et al., Zeitschrift für anorganische und allgemeine Chemie 553, 187, 1987; COD 1538672). That crystal had deuterium in place of hydrogen. The relaxed volume is 6.2% smaller. In the measured cell, the relaxed fractional coordinates put every atom within 0.25 Å of its measured place."], "notes_on_the_results": {"notes": ["Relaxed KOH: space group P2_1/c, 12 atoms in the primitive cell, 13.16 Å³ per atom, 2.36 g/cm³", "Neighbours: K has 7 O at 2.67 to 3.14 Å. O has 1 H at 1.00 Å and 7 K at 2.67 to 3.14 Å. H has 1 O at 1.00 Å, and faces 1 O at 1.84 Å (O–H···O 179°). The shortest K–K distance is 3.46 Å.", "The strongest bonds, judged by their lengths, form a three-dimensional network, which would be layers without the K–O bonds of 3.13 Å or more.", "DFT ends in this structure both from the starting structure and from a learned potential's guess.", "Formation energy: −1.392 eV per atom, from bcc K (space group Im-3m), O₂ molecules and H₂ molecules.", "Magnetism: no moments survive from a start with parallel spins.", "Band gap (PBEsol): 3.89 eV, indirect, from the zone-boundary point k = (0.5, 0, 0) to Γ. The least direct gap is 3.91 eV, at Γ. Here k is in the reciprocal axes of the conventional cell."]}, "run_times": {"this_calculation": ["VASP, PBEsol single point, 3 runs (12 atoms): from 19 s (36 k-points, spin-polarised, light settings) to 38 s (120 k-points) on 16 vCPUs, summing to 83 s.", "The learned potential PET-OMat, finite-difference Hessian to precondition DFT's relaxation, 3 runs (12 atoms): 9 to 10 s each on 4 vCPUs (Intel Xeon), summing to 29 s.", "VASP, PBEsol relaxation, 3 runs (12 atoms): from 31 s (24 k-points, 3 steps) to 1.9 min (36 k-points, 6 steps) on 16 vCPUs, summing to 4.3 min.", "VASP, PBEsol single point with band energies (12 atoms, 60 k-points, bands at 156 k-points): 63 s on 16 vCPUs (AMD EPYC).", "Together these used 1.8 vCPU-hours."]}}